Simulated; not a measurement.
{"formula": "Co3Ge", "space_group": "Pm-3m", "property": "orbital make-up of the electronic states", "method": {"name": "r²SCAN, with Löwdin's projections of the states", "program": "our DFT code", "known_error": "In our tests on 61 crystals, our DFT code and VASP agreed within 0.05 eV on a centre and 1 point on a share nine times in ten, but another choice of orbitals often changes a share by 10 to 60% of itself, and typically moves a centre by 0.1 eV, or by 0.3 for an early metal's d and 0.7 for a metal's p."}, "notes": ["Our DFT code projects the states on free atoms' orbitals, made orthogonal by Löwdin's method, and our own script averages over energy, so counts and shares are approximate.", "A shell's centre is the mean energy of the middle 80% of its filled states, over all its element's atoms, and its marks are the means around their 10% and 90% points. Its count includes its share of the bonds, so a formally empty shell has one too.", "Energies are from the Fermi level, and states are counted down to −12 eV, or −17 for Ge 4s and Ge 4p. A shell may have gaps between its marks, so its centre is a mean and needn't be a level. Weight in a distant band can pull a mark far out, and the centre too.", "Densities of states are of both spins, and are converged to about 5%, except beside narrow peaks and in dips. Those at the Fermi level are averaged over about 0.1 eV, so beside a steep edge they take in its tail.", "The rest of the states lies in shells that aren't named, such as most elements' outer s, or in no orbital, as between the atoms. Most metals' empty p shells aren't projected on, so their neighbours' counts and shares take in part of that weight.", "The remaining notes are on the crystal's structure and ground state.", "r²SCAN puts the magnetic metals Cr, Fe and Co too low in energy beside many of their compounds, so one that has been made can seem unstable, most of all where that element is among its competing phases.", "r²SCAN can give a metal moments that are too large, or that the real one lacks, and can choose the wrong order."], "values": {"filled_shells": {"Co 3d": {"electrons_per_atom": 7.8, "centre_eV": -2.78, "lower_mark_eV": -4.9, "upper_mark_eV": -0.8}, "Ge 4s": {"electrons_per_atom": 1.5, "centre_eV": -10.16, "lower_mark_eV": -11.9, "upper_mark_eV": -4.3}, "Ge 4p": {"electrons_per_atom": 3.2, "centre_eV": -4.97, "lower_mark_eV": -7.4, "upper_mark_eV": -1.6}}, "states_at_the_fermi_level_per_eV_per_atom": 0.69, "mean_states_per_eV_per_atom_in_ranges_from_the_fermi_level": {"−1.5 to 0 eV": 0.84, "−0.3 to 0 eV": 0.63, "0 to 0.3 eV": 0.69, "0 to 1.5 eV": 0.85}, "shares_at_the_fermi_level_percent": {"Co 3d": 79, "Ge 4p": 10, "Ge 4s": 3, "the rest": 8}, "states_at_the_fermi_level_per_eV_per_atom_of_its_element": {"Co 3d": 0.72, "Ge 4s": 0.078, "Ge 4p": 0.29}}, "structure": {"cell": {"a": 3.594}, "sites": [["Co", "3c", 0, 0.5, 0.5], ["Ge", "1a", 0, 0, 0]], "relaxed_in": "r²SCAN", "starting_structure": "a calculated one from the Open Quantum Materials Database"}, "ground_state": {"method": "r²SCAN", "program": "our DFT code", "energy_above_hull_meV_per_atom": 111, "magnetic_order": "ferromagnetic"}, "notes_on_the_results": {"notes": ["Within 1.5 eV of the Fermi level the density of states, per eV and atom and averaged over about 0.1 eV, is highest (1.67) at −0.65 eV. It stays above half of that from −0.93 to −0.53 eV. Within 1.5 eV of the Fermi level it is lowest (0.33) at −1.10 eV.", "The remaining notes are on the crystal's structure and ground state.", "Another structure of this formula, one built by analogy with a form of Fe₃Ge, in space group Fm-3m, lies 77 meV per atom below the crystal."]}, "run_times": {"this_property": ["Our DFT code, r²SCAN single point with density of states (4 atoms, 10×10×10 k-mesh, 18×18×18 k-mesh for the density of states, spin-polarised): 37 s on 4 vCPUs (Intel Xeon)."]}}